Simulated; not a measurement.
{"formula": "MgCd4S5", "space_group": "I-4", "property": "point defect", "of": {"defect": "interstitial H"}, "method": {"name": "r²SCAN+rVV10 supercell at one k-point, searched from several starting structures in PBEsol, corrected for its size, and set against HSE06's band edges", "program": "VASP 6.6.1, with our DFT code for the band edges and the permittivity, and pydefect 0.10.1 for the correction", "known_error": "Hydrogen's levels were 0.07 eV from measured ones on average in eight semiconductors; formation energies were 0.5 eV off for Schottky and Frenkel pairs, nearly all in halides, and a like calculation of neutral oxygen vacancies was 0.8 eV off."}, "notes": ["Charges from +1 to −1 were calculated, in a supercell of 50 atoms whose images lie 10.9 Å apart. There, at one mean-value k-point, away from Γ, VASP relaxed eleven defect structures with PBEsol, and then, with r²SCAN+rVV10, the best at each charge that the defect held. A relaxation stops, often at its first step in the second functional, once it is predicted to gain under 4 meV more in the first or 8 meV in the second, and that gain is counted. One that runs out of steps may have up to 50 meV left. The size correction (after Kumagai and Oba) uses a static permittivity of 8.2.", "H₂ is taken as no richer than at 1000 K and 1 bar, and all else is at 0 K. Steam and hydrogen's other gaseous compounds are counted only as solids at 0 K, so in a crystal that hydrogen reduces easily the true formation energy is higher.", "Only its likeliest places were calculated, so a lower one may have been missed. Only the nearest neighbours are listed, so longer bonds may be left out. HSE06 often makes so wide a gap too narrow, by a few tenths of an eV or, in the widest, by over 2 eV, so levels may lie further from one edge or both than is given, and one just inside the true gap may be missed. The edges' error also passes into the formation energies of charged states, and of those with a shallow or localised carrier.", "The remaining notes are on the crystal's structure and ground state.", "The gap in r²SCAN+rVV10 is typically 20 to 30% too narrow, by our tests."], "values": {"host_band_gap_eV": 2.58, "stable_charges": [1, -1], "transition_levels": [{"charges": "+1/-1", "above_valence_band_eV": 2.07, "below_conduction_band_eV": 0.51}], "formation_energy_with_fermi_level_at_valence_band_top_eV": {"+1": 0.04, "-1": 4.18}, "formation_energy_with_fermi_level_in_mid_gap_eV": 1.33, "growth_for_these_energies": {"favours_the_defect": "most", "chemical_potentials_from_elements_at_0_K_eV": {"H": -0.71}, "in_equilibrium_with": ["H₂ gas at 1000 K and 1 bar"]}}, "structure": {"cell": {"a": 9.181, "c": 5.81}, "sites": [["Mg", "2a", 0, 0, 0], ["Cd", "8g", 0.1005, 0.2981, 0.5008], ["S", "2c", 0, 0.5, 0.25], ["S", "8g", 0.0966, 0.8053, 0.7585]], "relaxed_in": "r²SCAN+rVV10", "starting_structure": "a calculated one, made by putting other elements into a structure from the Materials Project or the Crystallography Open Database and relaxing it with the learned potential PET-OMat"}, "ground_state": {"method": "r²SCAN+rVV10", "program": "our DFT code", "energy_above_hull_meV_per_atom": 14, "magnetic_order": "none"}, "notes_on_the_results": {"notes": ["Aligned by the mean electrostatic potential, HSE06's valence-band top lies 0.38 eV below r²SCAN+rVV10's, and its conduction-band bottom 0.23 eV above r²SCAN+rVV10's, whose gap is 1.97 eV with the supercell's settings. Unless it is said below, a deep level stays put while those edges move, so its depth changes by that edge's shift.", "The level (+1/−1) takes more than one electron at once (negative U), and there the charge 0 lies 0.47 eV higher by a hydrogen-like estimate.", "At a charge of +1, it has 1 S at 1.32 Å. At a charge of −1, it has 1 Mg at 2.07 Å and 3 Cd at 2.09 to 2.45 Å."]}, "run_times": {"this_property": ["Our DFT code, r²SCAN single point, 2 runs (10 atoms): 8 s (45 k-points) and 16 s (160 k-points) on 4 vCPUs (AMD EPYC).", "Our DFT code, r²SCAN single point with band energies, 2 runs (10 atoms, 45 k-points): 8 s (bands at 3 k-points) and 15 s (bands at 42 k-points) on 4 vCPUs (AMD EPYC).", "Our DFT code, HSE06 single point (10 atoms, 45 k-points): 36 s on 16 vCPUs (AMD EPYC).", "Our DFT code, r²SCAN single point with band energies (10 atoms, 5×5×5 k-mesh, bands at 4 k-points): 12 s on 4 vCPUs (AMD EPYC).", "Our DFT code, r²SCAN DFPT Γ-point phonons, permittivity and Born charges with their ground state (10 atoms, 81 k-points, further k-points of its own for the field's response): 50 s on 16 vCPUs (AMD EPYC).", "pydefect, finite-size charge corrections, 11 runs: 2 to 3 s each on 4 vCPUs (AMD EPYC), summing to 24 s.", "Its runs, timed or not, include those on the perfect crystal, and any on an element, but not those behind its hull of competing phases."]}}